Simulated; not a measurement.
{"material": "amorphous B₀.₉Ga₀.₁O₁.₅ on 4H-SiC", "family": "amorphous insulators on GaN and silicon carbide", "design": {"channel": "4H-SiC", "host": "B", "guest": "Ga", "share": 0.1, "nitrogen": 0}, "what": "one cell of amorphous B₀.₉Ga₀.₁O₁.₅", "formula": "Ga5B47O78", "method": "Quenched from the melt with the learned potential PET-MAD, which also gave the vibrations, and relaxed with its cell in r²SCAN (our DFT code). The gap with vibrations is from one snapshot, so its difference from the gap at rest is noisy. A gap is at Γ. It passes over one filled level for every 20 anions, and up to as many empty ones that are spread over fewer than ten atoms. The optical permittivity is from r²SCAN in VASP.", "check_against_measurements": {"summary": "Barriers for holes were compared with 18 photoemission values from three groups, mostly of simple oxides on GaN. A change of insulator within one group's values was 0.63 eV off, against 1.03 eV for predicting no change, but among the metal oxides alone it was hardly better than predicting no change. Barriers for electrons failed the same check (1.6 eV off, no better than no change), and oxynitrides, the interface's own dipole and the other properties are unchecked.", "properties": {"barrier for holes": {"bar": "missed, with an error in a change of 0.63 eV, where 0.5 was allowed and predicting no change gives 1.03", "least_change_taken_as_resolved": "0.65 eV"}}, "failed": {"barrier for electrons": "an error in a change of 1.63 eV, against a bar of 0.50 and 1.60 for predicting no change"}}, "known_limit": "Against 12 measured cases on GaN and SiC, ten of this method's conduction edges were within about 0.8 eV, as often high as low. MgO's was about 3 eV too low, and that of an oxide of Al and Ti 1.5 eV too high. So a change in the barrier for electrons between insulators was no better than predicting none.", "caveats": ["By our own rule, a cell is partly crystallised if its cations' strongest Bragg peak is over half a perfect crystal's. Glassy ones have 0.15 to 0.4 of it, and some lie between.", "The hybrid's gaps of these glasses can miss those of real films by about 2 eV either way. Silica's is 9.9 eV against a measured 8.9 (Afanas'ev and Stesmans, 2000), and MgO's barriers on GaN are 2.3 eV for holes and 0.1 for electrons, against a measured 1.2 and 2.8 (Supardan and colleagues, 2019)."], "quench_ps": 13.8, "partly_crystallised": false, "density_g_cm3": 2.035, "optical_permittivity_zz": 2.203, "gap_ev": {"r2scan": 5.435, "hse06": 6.634, "dielectric_dependent_pbe0": 9.56, "dielectric_dependent_pbe0_with_vibrations": 8.965}, "cations": {"B": {"anions_around": 2.979, "median_bond_angstrom": 1.366}, "Ga": {"anions_around": 4.4, "median_bond_angstrom": 1.827}}, "largest_force_left_ev_angstrom": 0.311, "structure_from_learned_potential": {"lattice_angstrom": [[12.229, 0.0, 0.0], [0.0, 12.229, 0.0], [0.0, 0.0, 12.229]], "sites_fractional": [["O", 0.9555, 0.378, 0.6809], ["O", 0.3652, 0.8519, 0.548], ["O", 0.3037, 0.0711, 0.1542], ["O", 0.1869, 0.8162, 0.1764], ["B", 0.9651, 0.2127, 0.4347], ["O", 0.1308, 0.9677, 0.9989], ["O", 0.195, 0.8288, 0.8757], ["O", 0.16, 0.9893, 0.2652], ["O", 0.3851, 0.0092, 0.9814], ["B", 0.1545, 0.2405, 0.7191], ["Ga", 0.1546, 0.0683, 0.4251], ["B", 0.4602, 0.9092, 0.5592], ["Ga", 0.4264, 0.6645, 0.8452], ["B", 0.4669, 0.2613, 0.9734], ["B", 0.9172, 0.6168, 0.4607], ["B", 0.5448, 0.4678, 0.5703], ["O", 0.5199, 0.2014, 0.8972], ["O", 0.8475, 0.8228, 0.1636], ["B", 0.0071, 0.3163, 0.6039], ["B", 0.2544, 0.6394, 0.6717], ["O", 0.0257, 0.122, 0.4544], ["O", 0.0292, 0.8073, 0.9766], ["O", 0.2422, 0.6611, 0.2826], ["O", 0.7043, 0.1638, 0.1123], ["B", 0.1343, 0.2311, 0.9206], ["B", 0.2711, 0.8763, 0.4908], ["O", 0.6995, 0.9388, 0.4944], ["O", 0.7741, 0.005, 0.0215], ["O", 0.94, 0.6381, 0.9873], ["O", 0.5091, 0.7081, 0.1919], ["O", 0.6643, 0.4389, 0.8084], ["B", 0.2456, 0.0655, 0.2504], ["O", 0.8336, 0.8584, 0.6121], ["O", 0.4517, 0.4877, 0.0942], ["Ga", 0.2424, 0.0598, 0.0094], ["B", 0.1182, 0.8698, 0.9512], ["O", 0.9929, 0.755, 0.6219], ["B", 0.6112, 0.9937, 0.4536], ["O", 0.6167, 0.2238, 0.7289], ["O", 0.5936, 0.0082, 0.0824], ["B", 0.1832, 0.7233, 0.8433], ["B", 0.5219, 0.2102, 0.7834], ["O", 0.6028, 0.5377, 0.2002], ["O", 0.099, 0.6586, 0.872], ["O", 0.7817, 0.2986, 0.2175], ["O", 0.2584, 0.1317, 0.3363], ["B", 0.752, 0.9311, 0.5928], ["O", 0.4896, 0.7512, 0.7454], ["B", 0.7616, 0.779, 0.1094], ["O", 0.2393, 0.1694, 0.7068], ["O", 0.0118, 0.8744, 0.2419], ["O", 0.2329, 0.8022, 0.414], ["B", 0.1192, 0.8892, 0.2268], ["O", 0.0563, 0.2255, 0.999], ["B", 0.4108, 0.9888, 0.8735], ["O", 0.806, 0.2613, 0.7179], ["O", 0.6264, 0.0789, 0.383], ["B", 0.2701, 0.701, 0.3829], ["O", 0.417, 0.3565, 0.9514], ["O", 0.5465, 0.3537, 0.1999], ["B", 0.6083, 0.6459, 0.1804], ["B", 0.2154, 0.7085, 0.1856], ["O", 0.1103, 0.2698, 0.8172], ["O", 0.3405, 0.5846, 0.6295], ["O", 0.5109, 0.9208, 0.6573], ["O", 0.8744, 0.2365, 0.054], ["O", 0.9584, 0.2982, 0.5062], ["B", 0.7926, 0.2333, 0.1266], ["B", 0.0558, 0.67, 0.5856], ["O", 0.5118, 0.5467, 0.8606], ["O", 0.732, 0.8137, 0.0082], ["B", 0.7227, 0.2018, 0.7594], ["B", 0.9394, 0.7909, 0.2177], ["O", 0.8645, 0.5302, 0.1867], ["O", 0.6275, 0.4064, 0.5281], ["O", 0.7282, 0.0038, 0.6735], ["B", 0.7521, 0.4483, 0.8785], ["B", 0.9015, 0.591, 0.2663], ["O", 0.5367, 0.4949, 0.6768], ["B", 0.511, 0.2524, 0.1777], ["B", 0.3364, 0.1395, 0.7488], ["B", 0.744, 0.01, 0.7846], ["O", 0.7502, 0.4878, 0.9801], ["O", 0.4393, 0.9012, 0.1976], ["O", 0.7429, 0.1132, 0.8265], ["O", 0.216, 0.9687, 0.5117], ["Ga", 0.8856, 0.5102, 0.0418], ["O", 0.85, 0.4127, 0.8345], ["O", 0.3069, 0.5149, 0.9754], ["O", 0.8866, 0.558, 0.3733], ["B", 0.97, 0.2928, 0.0292], ["B", 0.3022, 0.6211, 0.0189], ["O", 0.9617, 0.6892, 0.2542], ["B", 0.4778, 0.8076, 0.1895], ["B", 0.6505, 0.3336, 0.4471], ["O", 0.2357, 0.1888, 0.9414], ["O", 0.4678, 0.5124, 0.5], ["O", 0.2693, 0.6757, 0.7791], ["B", 0.3816, 0.5784, 0.5246], ["O", 0.4875, 0.9133, 0.8499], ["B", 0.8903, 0.7712, 0.5768], ["O", 0.7534, 0.328, 0.4073], ["O", 0.9026, 0.2197, 0.342], ["O", 0.3477, 0.0382, 0.7956], ["O", 0.161, 0.6608, 0.6194], ["O", 0.7004, 0.6999, 0.1617], ["O", 0.1092, 0.2746, 0.6229], ["O", 0.3376, 0.6372, 0.4422], ["O", 0.5133, 0.1666, 0.2519], ["B", 0.8125, 0.2837, 0.3229], ["B", 0.3933, 0.4519, 0.0051], ["B", 0.6907, 0.0607, 0.0711], ["O", 0.984, 0.4, 0.0325], ["B", 0.7544, 0.9132, 0.9605], ["O", 0.5056, 0.9591, 0.4695], ["O", 0.5693, 0.2632, 0.4105], ["O", 0.4669, 0.2156, 0.0797], ["O", 0.017, 0.5976, 0.5103], ["O", 0.8509, 0.6993, 0.5007], ["O", 0.3689, 0.6995, 0.9783], ["O", 0.4261, 0.2038, 0.7275], ["O", 0.2249, 0.6438, 0.0956], ["B", 0.5701, 0.1698, 0.3522], ["B", 0.4951, 0.8596, 0.75], ["O", 0.7526, 0.9184, 0.8482], ["Ga", 0.4564, 0.041, 0.1192], ["B", 0.0191, 0.6976, 0.9467], ["B", 0.5716, 0.4945, 0.7833], ["B", 0.534, 0.4587, 0.162], ["B", 0.8682, 0.3514, 0.7439]]}, "structure_after_r2scan": {"lattice_angstrom": [[11.378, -0.332, 0.282], [-0.332, 12.029, -0.356], [0.282, -0.356, 12.573]], "sites_fractional": [["O", 0.9973, 0.4228, 0.6948], ["O", 0.3674, 0.831, 0.5509], ["O", 0.3035, 0.0788, 0.1534], ["O", 0.1803, 0.8052, 0.1833], ["B", 0.9936, 0.2263, 0.4662], ["O", 0.1215, 0.9668, 0.0121], ["O", 0.1699, 0.827, 0.8748], ["O", 0.1568, 0.9852, 0.271], ["O", 0.3968, 0.0071, 0.9813], ["B", 0.1839, 0.2508, 0.7341], ["Ga", 0.1761, 0.0669, 0.4395], ["B", 0.4722, 0.8916, 0.5602], ["Ga", 0.3979, 0.6602, 0.841], ["B", 0.4936, 0.2676, 0.9724], ["B", 0.9336, 0.6046, 0.4177], ["B", 0.504, 0.4572, 0.5797], ["O", 0.5593, 0.2084, 0.8995], ["O", 0.8144, 0.8063, 0.1635], ["B", 0.0493, 0.3466, 0.6244], ["B", 0.2088, 0.6426, 0.6677], ["O", 0.0515, 0.1351, 0.4875], ["O", 0.0004, 0.8048, 0.9917], ["O", 0.2064, 0.6469, 0.2848], ["O", 0.7394, 0.1728, 0.1023], ["B", 0.1562, 0.2396, 0.9283], ["B", 0.2745, 0.8634, 0.4952], ["O", 0.7041, 0.0282, 0.5208], ["O", 0.8068, 0.0105, 0.0064], ["O", 0.8856, 0.6373, 0.9928], ["O", 0.5432, 0.7584, 0.2621], ["O", 0.6312, 0.4262, 0.7864], ["B", 0.2505, 0.0636, 0.2527], ["O", 0.786, 0.854, 0.4994], ["O", 0.4511, 0.4952, 0.0956], ["Ga", 0.2459, 0.0621, 0.0133], ["B", 0.0983, 0.8686, 0.9599], ["O", 0.952, 0.7749, 0.5735], ["B", 0.6112, 0.018, 0.4571], ["O", 0.6689, 0.1993, 0.7343], ["O", 0.6133, 0.0101, 0.0767], ["B", 0.1539, 0.7166, 0.8466], ["B", 0.5646, 0.204, 0.7888], ["O", 0.5678, 0.566, 0.2324], ["O", 0.0631, 0.6499, 0.8823], ["O", 0.7698, 0.2548, 0.2704], ["O", 0.2802, 0.126, 0.3403], ["B", 0.7658, 0.948, 0.5644], ["O", 0.4693, 0.7418, 0.7394], ["B", 0.742, 0.7702, 0.0835], ["O", 0.2594, 0.1669, 0.7169], ["O", 0.9905, 0.8693, 0.2384], ["O", 0.2205, 0.7892, 0.4222], ["B", 0.1087, 0.8833, 0.2288], ["O", 0.0773, 0.242, 0.0133], ["B", 0.4251, 0.9851, 0.8742], ["O", 0.866, 0.2776, 0.7447], ["O", 0.6062, 0.0813, 0.3705], ["B", 0.2465, 0.6845, 0.3812], ["O", 0.434, 0.3559, 0.9517], ["O", 0.5455, 0.372, 0.206], ["B", 0.5915, 0.6682, 0.1969], ["B", 0.1871, 0.6921, 0.1905], ["O", 0.1367, 0.2829, 0.8324], ["O", 0.2778, 0.5741, 0.6089], ["O", 0.5309, 0.9042, 0.6523], ["O", 0.922, 0.2741, 0.1359], ["O", 0.9981, 0.3229, 0.5292], ["B", 0.8153, 0.2332, 0.1681], ["B", 0.0287, 0.6905, 0.5676], ["O", 0.4928, 0.5507, 0.8607], ["O", 0.7405, 0.8164, 0.9886], ["B", 0.784, 0.1945, 0.7612], ["B", 0.9181, 0.7799, 0.2021], ["O", 0.8323, 0.5062, 0.1698], ["O", 0.6021, 0.4021, 0.5482], ["O", 0.8085, 0.9601, 0.6624], ["B", 0.7206, 0.4475, 0.8566], ["B", 0.8995, 0.5689, 0.2348], ["O", 0.4753, 0.4804, 0.6845], ["B", 0.5195, 0.2661, 0.1744], ["B", 0.3591, 0.1338, 0.7568], ["B", 0.8088, 0.9912, 0.7684], ["O", 0.7069, 0.4498, 0.9629], ["O", 0.4447, 0.9307, 0.2187], ["O", 0.8193, 0.1002, 0.8025], ["O", 0.2348, 0.9657, 0.515], ["Ga", 0.8475, 0.4932, 0.0243], ["O", 0.8324, 0.4651, 0.8081], ["O", 0.2929, 0.4931, 0.985], ["O", 0.9291, 0.5317, 0.3324], ["B", 0.9817, 0.3045, 0.0423], ["B", 0.2694, 0.6025, 0.0197], ["O", 0.9523, 0.6753, 0.2146], ["B", 0.4976, 0.8481, 0.2395], ["B", 0.6378, 0.3297, 0.4681], ["O", 0.2562, 0.1854, 0.9407], ["O", 0.4365, 0.4976, 0.5044], ["O", 0.2378, 0.6648, 0.7744], ["B", 0.3432, 0.5641, 0.5147], ["O", 0.5048, 0.9093, 0.8429], ["B", 0.8621, 0.7719, 0.5038], ["O", 0.7555, 0.315, 0.4521], ["O", 0.9236, 0.2219, 0.3801], ["O", 0.3605, 0.0325, 0.8014], ["O", 0.114, 0.6964, 0.6406], ["O", 0.6516, 0.6917, 0.1068], ["O", 0.1501, 0.2971, 0.6446], ["O", 0.3167, 0.6157, 0.4271], ["O", 0.5205, 0.1772, 0.2396], ["B", 0.8189, 0.2671, 0.3675], ["B", 0.3946, 0.4482, 0.0085], ["B", 0.7196, 0.0649, 0.0634], ["O", 0.956, 0.391, 0.9883], ["B", 0.7851, 0.9128, 0.947], ["O", 0.5166, 0.9434, 0.4711], ["O", 0.5549, 0.2696, 0.4087], ["O", 0.4869, 0.2245, 0.0749], ["O", 0.0211, 0.6052, 0.4906], ["O", 0.85, 0.6838, 0.4305], ["O", 0.322, 0.6897, 0.9692], ["O", 0.4621, 0.1957, 0.7366], ["O", 0.1901, 0.6195, 0.1032], ["B", 0.5645, 0.1777, 0.3427], ["B", 0.5007, 0.8498, 0.7446], ["O", 0.8033, 0.908, 0.838], ["Ga", 0.4693, 0.0509, 0.1178], ["B", 0.9796, 0.6941, 0.9557], ["B", 0.5339, 0.485, 0.7783], ["B", 0.523, 0.4753, 0.1738], ["B", 0.8962, 0.3903, 0.7499]]}, "run_times": ["r²SCAN and HSE06 on the channel's crystal in our DFT code (8 atoms): 8 s on 16 vCPUs (Intel Xeon).", "melt, quench and vibrations of the glass with PET-MAD, 6 runs (130 atoms): 2,469 to 3,295 s each on 4 vCPUs (AMD EPYC).", "r²SCAN relaxation of the glass in our DFT code, 6 runs (130 atoms): 175 to 1,091 s each on 16 vCPUs (AMD EPYC, Intel Xeon).", "levels of the glass in our DFT code, once with HSE06 and twice with dielectric-dependent PBE0, 6 runs (130 atoms): 273 to 951 s each on 16 vCPUs (AMD EPYC, Intel Xeon).", "melt and quench of the insulator on the channel with PET-MAD, 10 runs (305 atoms): 729 to 2,109 s each on 16 vCPUs (AMD EPYC, Intel Xeon).", "r²SCAN relaxation of the stack in our DFT code, 10 runs (401 atoms): 238 to 690 s each on 16 vCPUs (Intel Xeon)."]}